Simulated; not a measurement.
{"material": "LaZn₅ on GaAs(001)", "family": "metallic compounds on III–V and II–VI semiconductors", "design": {"semiconductor": "GaAs", "face": "(001)", "contact": "LaZn5"}, "name": "LaZn₅ on GaAs(001)", "semiconductor": "GaAs", "semiconductor_face": "(001)", "contact": "LaZn5", "contact_structure": "relaxed from COD 2233312", "contact_space_group": "P6/mmm", "spin": "none, so any magnetic order is left out", "terminating_element": null, "segregated_element": null, "method": "Periodic cells of alternating semiconductor and contact, each with two interfaces and its own orientation of the contact, which takes the strain. The learned potential PET-MAD chose each cell's endings and arrangement. Our DFT code then relaxed all but the semiconductor's middle in r²SCAN (PAW, 480 eV). A barrier joins r²SCAN's Fermi level to the bulk's HSE06 band edges through the electrostatic potential in that middle, with spin–orbit coupling in the valence edge. It and the interface energy are means of the cell's two interfaces. The interface energy is against the bulk semiconductor and the strained contact, whose strain energy is the learned potential's, at the chemical potentials given, which are in the middle of any range that is left free, and against the pure element for any added atoms. That with no reservoir has each cell at the potentials that favour it least, of those that the two crystals allow. A relaxation has settled once its forces are under 0.12 eV/Å and the next step promises under 0.03 eV, or once they are under 0.35 eV/Å and two steps have gained under 0.03 eV.", "check_against_measurements": {"summary": "This method failed its comparison with measurements on such contacts. Against 47 published barriers of cleanly laid contacts on III–V crystals, nearly all pure metals and two on an antimony-covered face, it was 0.30 eV off (root mean square), and 0.19 eV too low on average. The difference between two contacts on one crystal was 0.22 eV off, which is worse than the 0.17 eV of predicting none, though the difference between two semiconductors under one metal did beat that. These compounds, the ordered alloys and interface energies are unchecked. So these values are this method's, and aren't known to be a real contact's.", "properties": {}}, "notes": ["arsenic's chemical potential is against its layers as r²SCAN relaxed them, which lie much further apart than in grey arsenic", "every interface is clean and at 0 K; the search lets the outer 3 to 4 Å of each crystal mix, which for a reactive metal can take up most or all of the contact, as that may be only 11 Å thick", "the search is short and can miss the lowest arrangement, and the barriers have no image lowering or band bending", "the k-mesh is shifted to leave out the zone's centre, so states at a band's very edge aren't sampled; a negative barrier means that the Fermi level lies in the band, and its size is rough", "VASP supplied the band edges' small steps from the k-mesh to the true extrema, and the spin–orbit shift"], "caution": "Some of these results are doubtful; see the notes after them.", "electron_barrier_eV": 0.27, "hole_barrier_eV": 0.96, "hse06_band_gap_eV": 1.23, "interface_energy_J_per_m2": 0.05, "interface_energy_with_no_reservoir_J_per_m2": 0.81, "values_are": "means over the cells", "cells_without_a_result": 0, "barrier_standard_error_eV": 0.08, "barrier_standard_error_is": "from the 0.14 eV by which such a contact's cells usually scatter", "chemical_potentials_against_the_elements_eV": {"Ga": -0.45, "As": -0.45, "La": -1.05, "Zn": -0.21}, "cells": [{"contact_face": "(10-10)", "contact_strains_percent": [4.5, 1.2], "area_angstrom2": 96.5, "formula": "As54Ga48La19Zn62", "electron_barrier_eV": 0.14, "hole_barrier_eV": 1.09, "interface_energy_J_per_m2": 0.05, "k_mesh": [6, 2, 1], "largest_force_eV_per_angstrom": 0.081, "relaxation_settled": true, "thickest_mixed_layer_angstrom": 0.0, "contact_atoms": 81, "contact_atoms_over_3.6_angstrom_from_the_semiconductors": 59, "structure_from_the_learned_potential": {"lattice_angstrom": [[4.01, 4.01, 0.0], [-12.029, 12.029, 0.0], [-4.78, 1.046, 40.121]], "species": ["Zn", "Zn", "Zn", "Zn", "Zn", "Zn", "Zn", "Zn", "Zn", "Zn", "Zn", "Zn", "Zn", "Zn", "Zn", "Zn", "Zn", "Zn", "Zn", "La", "La", "La", "La", "La", "As", "As", "As", "As", "As", "As", "Ga", "Ga", "Ga", "Ga", "Ga", "Ga", "As", "As", "As", "As", "As", "As", "Ga", "Ga", "Ga", "Ga", "Ga", "Ga", "As", "As", "As", "As", "As", "As", "Ga", "Ga", "Ga", "Ga", "Ga", "Ga", "As", "As", "As", "As", "As", "As", "Ga", "Ga", "Ga", "Ga", "Ga", "Ga", "As", "As", "As", "As", "As", "As", "Ga", "Ga", "Ga", "Ga", "Ga", "Ga", "As", "As", "As", "As", "As", "As", "Ga", "Ga", "Ga", "Ga", "Ga", "Ga", "As", "As", "As", "As", "As", "As", "Ga", "Ga", "Ga", "Ga", "Ga", "Ga", "As", "As", "As", "As", "As", "As", "Ga", "Ga", "Ga", "Ga", "Ga", "Ga", "As", "As", "As", "As", "As", "As", "La", "La", "La", "La", "La", "La", "Zn", "Zn", "Zn", "Zn", "Zn", "Zn", "Zn", "Zn", "Zn", "Zn", "Zn", "Zn", "Zn", "Zn", "Zn", "Zn", "Zn", "Zn", "Zn", "La", "La", "La", "La", "Zn", "Zn", "Zn", "Zn", "Zn", "Zn", "Zn", "Zn", "Zn", "Zn", "Zn", "Zn", "Zn", "Zn", "Zn", "Zn", "Zn", "Zn", "Zn", "Zn", "La", "La", "La", "La", "Zn", "Zn", "Zn", "Zn"], "cartesian_positions_angstrom": [[-0.18, 2.139, -16.601], [-6.202, 7.998, -16.21], [-9.302, 11.213, -15.772], [-3.133, 4.927, -15.676], [-1.914, 9.492, -15.613], [-6.514, 10.509, -15.417], [-4.665, 12.209, -15.406], [-3.758, 7.439, -15.42], [-7.922, 15.886, -15.409], [-9.826, 13.87, -15.384], [-0.451, 4.49, -15.383], [1.532, 6.371, -15.355], [-7.481, 13.676, -14.37], [-4.176, 9.816, -14.458], [-0.672, 6.74, -14.157], [-0.092, 2.155, -14.188], [-8.268, 9.978, -13.83], [-4.682, 5.185, -13.581], [-2.82, 7.829, -13.087], [1.951, 4.112, -12.869], [-6.085, 7.877, -12.904], [-10.065, 12.093, -12.581], [-1.99, 4.185, -12.487], [-6.019, 11.862, -12.372], [-3.951, 9.841, -11.574], [-8.049, 14.08, -11.562], [-0.021, 2.061, -11.519], [0.056, 6.123, -11.48], [-4.005, 6.144, -11.394], [-8.059, 9.918, -11.346], [-2.01, 9.953, -9.964], [1.997, 2.068, -9.955], [-1.92, 6.128, -9.939], [1.994, 6.002, -9.927], [-5.927, 9.888, -9.915], [-6.109, 14.033, -9.894], [-1.982, 4.047, -8.574], [-6.026, 11.977, -8.562], [-10.042, 12.056, -8.555], [-6.026, 7.935, -8.504], [2.017, 4.02, -8.506], [-1.998, 8.037, -8.479], [-8.03, 12.011, -7.116], [-3.972, 4.018, -7.101], [-0.01, 4.018, -7.1], [-4.026, 12.031, -7.094], [-4.018, 8.003, -7.068], [0.006, 0.004, -7.079], [-8.028, 10.022, -5.693], [-8.015, 14.02, -5.7], [-4.003, 6.003, -5.676], [-4.018, 10.024, -5.689], [0.001, 2.011, -5.689], [0.007, 6.019, -5.694], [-6.015, 6.015, -4.253], [-6.015, 10.024, -4.253], [-2.005, 2.005, -4.253], [-2.005, 6.015, -4.253], [-10.024, 10.024, -4.253], [-10.024, 14.034, -4.253], [-6.015, 8.019, -2.835], [-6.015, 12.029, -2.835], [-2.005, 4.01, -2.835], [-2.005, 8.019, -2.835], [-10.024, 12.029, -2.835], [2.005, 4.01, -2.835], [-4.01, 4.01, -1.418], [-4.01, 8.019, -1.418], [0.0, 0.0, -1.418], [0.0, 4.01, -1.418], [-8.019, 8.019, -1.418], [-8.019, 12.029, -1.418], [-4.01, 6.015, 0.0], [-4.01, 10.024, 0.0], [0.0, 2.005, 0.0], [0.0, 6.015, 0.0], [-8.019, 10.024, 0.0], [-8.019, 14.034, 0.0], [-2.005, 2.005, 1.418], [-2.005, 6.015, 1.418], [-10.024, 10.024, 1.418], [2.005, 2.005, 1.418], [-6.015, 6.015, 1.418], [-6.015, 10.024, 1.418], [-2.005, 4.01, 2.835], [-2.005, 8.019, 2.835], [-10.024, 12.029, 2.835], [2.005, 4.01, 2.835], [-6.015, 8.019, 2.835], [-6.015, 12.029, 2.835], [0.0, 0.0, 4.253], [0.0, 4.01, 4.253], [-8.019, 8.019, 4.253], [-8.019, 12.029, 4.253], [-4.01, 4.01, 4.253], [-4.01, 8.019, 4.253], [0.005, 2.005, 5.681], [-0.005, 6.017, 5.692], [-8.033, 10.026, 5.692], [-8.002, 14.028, 5.692], [-4.005, 6.012, 5.691], [-4.022, 10.027, 5.7], [2.009, 6.018, 7.081], [-10.014, 14.026, 7.076], [-6.012, 6.011, 7.086], [-6.042, 10.049, 7.098], [-2.006, 6.012, 7.108], [-6.01, 14.037, 7.126], [2.043, 4.003, 8.485], [-6.037, 8.03, 8.503], [-1.958, 3.999, 8.536], [-2.029, 8.023, 8.537], [-10.053, 12.042, 8.546], [-6.03, 12.032, 8.585], [0.015, 7.954, 9.873], [0.1, 3.997, 9.916], [-4.072, 8.079, 9.924], [-8.076, 12.123, 9.948], [-3.982, 11.964, 9.95], [3.98, 4.014, 9.964], [-4.049, 6.037, 11.365], [0.074, 5.97, 11.444], [-8.04, 10.0, 11.459], [0.06, 2.006, 11.525], [-8.053, 14.114, 11.574], [-4.025, 10.005, 11.577], [-1.927, 3.983, 12.444], [-2.006, 8.008, 12.485], [-6.043, 11.972, 12.479], [-10.045, 12.114, 12.696], [2.045, 4.092, 13.045], [-6.063, 8.015, 13.02], [-3.97, 5.959, 13.877], [-8.249, 10.06, 14.008], [0.118, 2.083, 14.47], [-4.118, 10.01, 14.711], [-1.733, 6.02, 14.865], [0.011, 7.734, 14.861], [-6.847, 13.641, 14.897], [-0.118, 4.381, 15.699], [-2.196, 2.297, 15.692], [-9.506, 13.832, 15.611], [-11.726, 11.822, 15.663], [-1.711, 9.576, 15.608], [-6.471, 10.678, 15.603], [-3.535, 7.692, 15.639], [-4.564, 12.347, 15.685], [-9.065, 11.259, 16.162], [-6.045, 8.116, 16.342], [-2.967, 5.001, 16.716], [0.117, 2.066, 16.914], [-4.02, 10.083, 17.856], [-7.023, 13.108, 17.922], [2.103, 4.078, 18.044], [-0.961, 7.026, 17.861], [-4.586, 6.591, 17.848], [-7.562, 9.627, 17.789], [-10.373, 12.548, 17.977], [-1.427, 3.567, 18.053], [-6.029, 8.095, 19.392], [-8.979, 11.045, 19.432], [0.095, 2.055, 19.599], [-3.027, 5.076, 19.381], [-3.504, 7.592, 20.172], [-6.491, 10.562, 20.173], [-9.458, 13.589, 20.297], [-0.428, 4.598, 20.274], [-5.522, 5.607, 20.181], [-8.501, 8.552, 20.172], [-11.485, 11.563, 20.283], [-2.438, 2.567, 20.277], [-4.01, 10.069, 20.937], [-6.989, 13.053, 21.05], [2.073, 4.055, 21.118], [-0.96, 7.15, 20.909], [-5.971, 8.0, 22.582], [-8.984, 11.018, 22.495], [0.028, 2.1, 22.69], [-2.947, 5.161, 22.409], [-2.602, 8.714, 22.52], [-5.406, 11.484, 22.498], [-8.553, 14.606, 22.646], [0.629, 5.577, 22.528]]}, "structure_relaxed_in_r2scan": {"lattice_angstrom": [[4.01, 4.01, 0.0], [-12.029, 12.029, 0.0], [-4.767, 1.035, 40.252]], "species": ["Zn", "Zn", "Zn", "Zn", "Zn", "Zn", "Zn", "Zn", "Zn", "Zn", "Zn", "Zn", "Zn", "Zn", "Zn", "Zn", "Zn", "Zn", "Zn", "La", "La", "La", "La", "La", "As", "As", "As", "As", "As", "As", "Ga", "Ga", "Ga", "Ga", "Ga", "Ga", "As", "As", "As", "As", "As", "As", "Ga", "Ga", "Ga", "Ga", "Ga", "Ga", "As", "As", "As", "As", "As", "As", "Ga", "Ga", "Ga", "Ga", "Ga", "Ga", "As", "As", "As", "As", "As", "As", "Ga", "Ga", "Ga", "Ga", "Ga", "Ga", "As", "As", "As", "As", "As", "As", "Ga", "Ga", "Ga", "Ga", "Ga", "Ga", "As", "As", "As", "As", "As", "As", "Ga", "Ga", "Ga", "Ga", "Ga", "Ga", "As", "As", "As", "As", "As", "As", "Ga", "Ga", "Ga", "Ga", "Ga", "Ga", "As", "As", "As", "As", "As", "As", "Ga", "Ga", "Ga", "Ga", "Ga", "Ga", "As", "As", "As", "As", "As", "As", "La", "La", "La", "La", "La", "La", "Zn", "Zn", "Zn", "Zn", "Zn", "Zn", "Zn", "Zn", "Zn", "Zn", "Zn", "Zn", "Zn", "Zn", "Zn", "Zn", "Zn", "Zn", "Zn", "La", "La", "La", "La", "Zn", "Zn", "Zn", "Zn", "Zn", "Zn", "Zn", "Zn", "Zn", "Zn", "Zn", "Zn", "Zn", "Zn", "Zn", "Zn", "Zn", "Zn", "Zn", "Zn", "La", "La", "La", "La", "Zn", "Zn", "Zn", "Zn"], "cartesian_positions_angstrom": [[-0.171, 2.182, -16.684], [-6.26, 8.011, -16.268], [-9.266, 11.238, -15.84], [-3.105, 4.943, -15.728], [-1.935, 9.53, -15.666], [-6.601, 10.508, -15.426], [-4.698, 12.122, -15.44], [-3.828, 7.377, -15.445], [-7.947, 15.937, -15.495], [-9.772, 13.944, -15.438], [-0.416, 4.534, -15.442], [1.521, 6.38, -15.429], [-7.35, 13.81, -14.382], [-4.237, 9.761, -14.519], [-0.636, 6.711, -14.104], [-0.075, 2.185, -14.27], [-8.382, 9.897, -13.868], [-4.703, 5.142, -13.638], [-2.843, 7.864, -13.175], [1.956, 4.135, -12.957], [-6.144, 7.833, -13.03], [-10.05, 12.158, -12.653], [-1.958, 4.198, -12.553], [-6.056, 11.814, -12.439], [-4.034, 9.844, -11.492], [-8.025, 14.1, -11.477], [0.019, 2.066, -11.407], [0.111, 6.118, -11.399], [-3.984, 6.152, -11.455], [-8.104, 9.924, -11.337], [-2.01, 9.952, -10.008], [2.015, 2.064, -9.885], [-1.926, 6.142, -9.942], [2.045, 5.986, -9.869], [-5.984, 9.917, -9.874], [-6.096, 14.035, -9.86], [-1.977, 4.058, -8.548], [-6.038, 11.994, -8.499], [-10.03, 12.051, -8.49], [-6.033, 7.931, -8.504], [2.033, 4.016, -8.437], [-1.99, 8.049, -8.468], [-8.025, 12.01, -7.072], [-3.966, 4.025, -7.096], [-0.013, 4.027, -7.082], [-4.021, 12.021, -7.089], [-4.022, 8.004, -7.086], [0.019, 0.002, -7.042], [-8.023, 10.009, -5.662], [-8.015, 14.02, -5.658], [-4.004, 6.013, -5.661], [-4.017, 10.015, -5.673], [0.0, 2.021, -5.66], [0.006, 6.031, -5.669], [-6.015, 6.015, -4.253], [-6.015, 10.024, -4.253], [-2.005, 2.005, -4.253], [-2.005, 6.015, -4.253], [-10.024, 10.024, -4.253], [-10.024, 14.034, -4.253], [-6.015, 8.019, -2.835], [-6.015, 12.029, -2.835], [-2.005, 4.01, -2.835], [-2.005, 8.019, -2.835], [-10.024, 12.029, -2.835], [2.005, 4.01, -2.835], [-4.01, 4.01, -1.418], [-4.01, 8.019, -1.418], [0.0, 0.0, -1.418], [0.0, 4.01, -1.418], [-8.019, 8.019, -1.418], [-8.019, 12.029, -1.418], [-4.01, 6.015, 0.0], [-4.01, 10.024, 0.0], [0.0, 2.005, 0.0], [0.0, 6.015, 0.0], [-8.019, 10.024, 0.0], [-8.019, 14.034, 0.0], [-2.005, 2.005, 1.418], [-2.005, 6.015, 1.418], [-10.024, 10.024, 1.418], [2.005, 2.005, 1.418], [-6.015, 6.015, 1.418], [-6.015, 10.024, 1.418], [-2.005, 4.01, 2.835], [-2.005, 8.019, 2.835], [-10.024, 12.029, 2.835], [2.005, 4.01, 2.835], [-6.015, 8.019, 2.835], [-6.015, 12.029, 2.835], [0.0, 0.0, 4.253], [0.0, 4.01, 4.253], [-8.019, 8.019, 4.253], [-8.019, 12.029, 4.253], [-4.01, 4.01, 4.253], [-4.01, 8.019, 4.253], [0.004, 2.006, 5.652], [-0.005, 6.017, 5.661], [-8.027, 10.024, 5.658], [-8.012, 14.03, 5.659], [-4.015, 6.014, 5.66], [-4.021, 10.026, 5.67], [2.011, 6.027, 7.054], [-10.02, 14.013, 7.055], [-6.019, 6.006, 7.071], [-6.035, 10.046, 7.076], [-2.013, 6.018, 7.07], [-6.013, 14.023, 7.079], [2.031, 4.003, 8.428], [-6.044, 8.027, 8.459], [-1.971, 4.013, 8.475], [-2.027, 8.016, 8.492], [-10.046, 12.019, 8.48], [-6.036, 12.035, 8.518], [0.018, 7.971, 9.844], [0.083, 4.017, 9.852], [-4.078, 8.063, 9.879], [-8.075, 12.083, 9.909], [-3.996, 12.004, 9.902], [3.978, 4.003, 9.887], [-4.036, 6.021, 11.338], [0.069, 5.989, 11.379], [-8.07, 10.004, 11.446], [0.047, 2.004, 11.352], [-8.072, 14.098, 11.459], [-4.038, 10.024, 11.408], [-1.859, 3.964, 12.557], [-2.047, 8.045, 12.532], [-6.047, 11.943, 12.56], [-10.112, 12.156, 12.741], [2.036, 4.133, 13.255], [-6.094, 8.023, 13.259], [-3.945, 5.911, 13.866], [-8.283, 10.08, 14.012], [0.12, 2.094, 14.58], [-4.139, 10.041, 14.767], [-1.757, 6.092, 14.923], [0.007, 7.693, 14.846], [-6.754, 13.688, 14.967], [-0.144, 4.439, 15.798], [-2.225, 2.31, 15.814], [-9.458, 13.84, 15.715], [-11.725, 11.806, 15.755], [-1.688, 9.515, 15.635], [-6.501, 10.705, 15.621], [-3.583, 7.678, 15.655], [-4.574, 12.378, 15.73], [-9.028, 11.248, 16.239], [-6.069, 8.106, 16.443], [-2.94, 4.93, 16.703], [0.129, 2.06, 17.001], [-4.042, 10.079, 17.934], [-6.956, 13.107, 18.029], [2.112, 4.069, 18.108], [-1.0, 7.023, 17.93], [-4.546, 6.554, 17.85], [-7.582, 9.628, 17.846], [-10.352, 12.534, 18.03], [-1.416, 3.575, 18.15], [-6.025, 8.076, 19.413], [-8.955, 11.072, 19.532], [0.113, 2.045, 19.667], [-3.042, 5.053, 19.436], [-3.471, 7.597, 20.169], [-6.485, 10.549, 20.237], [-9.471, 13.597, 20.379], [-0.411, 4.619, 20.33], [-5.53, 5.593, 20.212], [-8.504, 8.551, 20.236], [-11.48, 11.553, 20.342], [-2.43, 2.556, 20.353], [-4.002, 10.054, 20.993], [-7.024, 13.033, 21.121], [2.073, 4.061, 21.181], [-0.94, 7.181, 20.972], [-5.988, 8.019, 22.596], [-9.01, 10.973, 22.568], [0.067, 2.07, 22.746], [-2.923, 5.186, 22.459], [-2.573, 8.737, 22.593], [-5.417, 11.481, 22.55], [-8.58, 14.597, 22.739], [0.658, 5.602, 22.604]]}}, {"contact_face": "(11-20)", "contact_strains_percent": [6.7, -4.6], "area_angstrom2": 80.4, "formula": "As45Ga40La15Zn52", "electron_barrier_eV": 0.26, "hole_barrier_eV": 0.97, "interface_energy_J_per_m2": 0.04, "rough_electron_barriers_at_the_semiconductors_upper_and_lower_faces_from_the_field_in_its_middle_eV": [0.18, 0.34], "k_mesh": [4, 4, 1], "largest_force_eV_per_angstrom": 0.089, "relaxation_settled": true, "thickest_mixed_layer_angstrom": 2.9, "contact_atoms": 67, "contact_atoms_over_3.6_angstrom_from_the_semiconductors": 44, "structure_from_the_learned_potential": {"lattice_angstrom": [[4.01, 8.019, 0.0], [-8.019, 4.01, 0.0], [-4.997, -0.98, 40.342]], "species": ["Zn", "Zn", "Zn", "Zn", "Zn", "La", "La", "Zn", "Zn", "Zn", "Zn", "Zn", "Zn", "As", "Zn", "Zn", "La", "La", "As", "As", "Zn", "As", "As", "La", "La", "Ga", "Ga", "Ga", "Ga", "Ga", "As", "As", "As", "As", "As", "Ga", "Ga", "Ga", "Ga", "Ga", "As", "As", "As", "As", "As", "Ga", "Ga", "Ga", "Ga", "Ga", "As", "As", "As", "As", "As", "Ga", "Ga", "Ga", "Ga", "Ga", "As", "As", "As", "As", "As", "Ga", "Ga", "Ga", "Ga", "Ga", "As", "As", "As", "As", "As", "Ga", "Ga", "Ga", "Ga", "Ga", "As", "As", "As", "As", "As", "Ga", "Ga", "Ga", "Ga", "Ga", "As", "As", "As", "As", "As", "Ga", "Ga", "Ga", "Ga", "Ga", "As", "As", "As", "As", "As", "La", "La", "La", "Zn", "Zn", "Zn", "Zn", "Zn", "Zn", "Zn", "Zn", "Zn", "Zn", "Zn", "Zn", "La", "La", "Zn", "Zn", "Zn", "Zn", "Zn", "Zn", "La", "La", "Zn", "Zn", "Zn", "Zn", "Zn", "Zn", "Zn", "Zn", "Zn", "Zn", "La", "La", "Zn", "Zn", "Zn", "Zn", "Zn", "Zn", "Zn", "Zn", "Zn", "Zn"], "cartesian_positions_angstrom": [[0.851, 6.91, -16.554], [-1.159, 2.98, -16.473], [0.575, 9.628, -16.26], [-1.436, 5.575, -16.243], [1.14, 4.372, -16.238], [-2.207, 10.997, -16.141], [-4.157, 6.99, -16.132], [2.947, 8.423, -15.786], [0.778, 2.089, -15.175], [-5.033, 9.894, -15.056], [-3.23, 4.005, -15.059], [-1.242, 7.765, -14.851], [1.193, 7.49, -14.082], [-5.294, 5.135, -14.03], [-0.046, 9.884, -13.842], [-3.272, 8.804, -13.553], [-0.375, 4.69, -13.416], [0.11, 0.272, -12.617], [-2.012, 2.372, -12.348], [2.225, 5.772, -12.253], [-5.101, 7.056, -12.242], [-2.409, 6.538, -12.127], [-1.934, 10.194, -12.036], [0.123, 8.177, -11.225], [-4.017, 4.252, -11.15], [-6.586, 6.151, -10.22], [-1.169, 2.025, -9.973], [-1.344, 5.916, -9.882], [1.339, 5.8, -9.842], [-1.778, 10.019, -9.611], [1.998, 7.993, -8.662], [-6.026, 4.147, -8.579], [-1.997, 3.942, -8.572], [1.937, 3.891, -8.527], [-1.958, 7.916, -8.47], [3.972, 8.009, -7.13], [-4.045, 7.997, -7.114], [-4.028, 4.027, -7.094], [0.055, 8.054, -7.071], [-0.01, 4.003, -7.047], [-4.003, 2.028, -5.685], [-4.004, 6.016, -5.685], [-4.012, 10.018, -5.717], [-0.016, 1.98, -5.684], [0.009, 6.026, -5.679], [2.005, 6.015, -4.253], [-2.005, 2.005, -4.253], [-2.005, 6.015, -4.253], [-2.005, 10.024, -4.253], [-6.015, 6.015, -4.253], [2.005, 8.019, -2.835], [-2.005, 4.01, -2.835], [-2.005, 8.019, -2.835], [-6.015, 4.01, -2.835], [2.005, 4.01, -2.835], [-4.01, 8.019, -1.418], [4.01, 8.019, -1.418], [0.0, 4.01, -1.418], [0.0, 8.019, -1.418], [-4.01, 4.01, -1.418], [-4.01, 10.024, 0.0], [0.0, 2.005, 0.0], [0.0, 6.015, 0.0], [-4.01, 2.005, 0.0], [-4.01, 6.015, 0.0], [-2.005, 6.015, 1.418], [-2.005, 10.024, 1.418], [-6.015, 6.015, 1.418], [2.005, 6.015, 1.418], [-2.005, 2.005, 1.418], [-2.005, 8.019, 2.835], [-6.015, 4.01, 2.835], [2.005, 4.01, 2.835], [2.005, 8.019, 2.835], [-2.005, 4.01, 2.835], [0.0, 4.01, 4.253], [0.0, 8.019, 4.253], [-4.01, 4.01, 4.253], [-4.01, 8.019, 4.253], [0.0, 0.0, 4.253], [0.002, 6.008, 5.695], [-3.996, 2.006, 5.678], [-4.014, 6.014, 5.688], [-4.027, 10.022, 5.68], [-0.009, 2.01, 5.694], [-2.006, 10.025, 7.036], [-6.021, 6.052, 7.09], [-2.007, 5.973, 7.09], [1.996, 6.048, 7.122], [-2.005, 1.973, 7.122], [-1.965, 8.015, 8.44], [-6.061, 4.012, 8.439], [-5.974, 8.052, 8.57], [-2.065, 3.974, 8.572], [1.991, 8.02, 8.599], [-0.01, 4.012, 9.908], [-3.849, 8.106, 9.913], [-4.185, 3.943, 9.928], [-7.966, 4.001, 9.941], [-0.075, 8.044, 9.961], [-3.969, 6.026, 11.281], [-3.922, 10.074, 11.468], [-0.128, 9.994, 11.489], [0.043, 1.927, 11.538], [-0.051, 6.082, 11.555], [-5.906, 8.05, 12.33], [-2.099, 3.973, 12.355], [1.977, 8.032, 12.65], [-2.047, 10.056, 13.173], [-1.518, 7.127, 13.451], [-6.638, 4.836, 13.476], [-4.172, 5.865, 13.755], [-0.315, 9.063, 14.806], [-3.887, 10.878, 14.805], [-5.988, 6.884, 15.12], [-2.266, 5.086, 15.122], [2.079, 5.452, 15.43], [-2.274, 2.477, 15.435], [0.008, 1.326, 15.657], [-0.224, 6.579, 15.669], [-3.116, 8.018, 15.983], [-5.1, 3.913, 15.992], [-0.112, 3.955, 16.023], [1.893, 7.97, 16.073], [-0.114, 8.965, 17.374], [-2.055, 4.952, 17.533], [-4.108, 10.972, 17.372], [-6.153, 6.997, 17.543], [0.926, 5.966, 18.588], [-1.116, 1.952, 18.605], [-4.377, 8.626, 18.752], [-6.429, 4.606, 18.71], [-2.109, 9.973, 18.735], [-4.107, 5.973, 18.782], [-1.802, 7.337, 18.743], [-3.813, 3.298, 18.719], [-4.133, 10.98, 20.028], [-6.13, 6.984, 20.101], [-0.087, 8.964, 20.017], [-2.068, 4.955, 20.069], [-3.082, 7.962, 21.469], [-5.125, 3.97, 21.355], [-0.345, 6.597, 21.368], [-2.382, 2.605, 21.383], [1.898, 7.98, 21.346], [-0.099, 3.964, 21.398], [2.168, 5.337, 21.415], [0.158, 1.333, 21.407], [-0.1, 8.963, 22.627], [-2.08, 4.97, 22.688], [-4.163, 11.02, 22.666], [-6.192, 7.007, 22.784]]}, "structure_relaxed_in_r2scan": {"lattice_angstrom": [[4.01, 8.019, 0.0], [-8.019, 4.01, 0.0], [-5.028, -0.99, 40.572]], "species": ["Zn", "Zn", "Zn", "Zn", "Zn", "La", "La", "Zn", "Zn", "Zn", "Zn", "Zn", "Zn", "As", "Zn", "Zn", "La", "La", "As", "As", "Zn", "As", "As", "La", "La", "Ga", "Ga", "Ga", "Ga", "Ga", "As", "As", "As", "As", "As", "Ga", "Ga", "Ga", "Ga", "Ga", "As", "As", "As", "As", "As", "Ga", "Ga", "Ga", "Ga", "Ga", "As", "As", "As", "As", "As", "Ga", "Ga", "Ga", "Ga", "Ga", "As", "As", "As", "As", "As", "Ga", "Ga", "Ga", "Ga", "Ga", "As", "As", "As", "As", "As", "Ga", "Ga", "Ga", "Ga", "Ga", "As", "As", "As", "As", "As", "Ga", "Ga", "Ga", "Ga", "Ga", "As", "As", "As", "As", "As", "Ga", "Ga", "Ga", "Ga", "Ga", "As", "As", "As", "As", "As", "La", "La", "La", "Zn", "Zn", "Zn", "Zn", "Zn", "Zn", "Zn", "Zn", "Zn", "Zn", "Zn", "Zn", "La", "La", "Zn", "Zn", "Zn", "Zn", "Zn", "Zn", "La", "La", "Zn", "Zn", "Zn", "Zn", "Zn", "Zn", "Zn", "Zn", "Zn", "Zn", "La", "La", "Zn", "Zn", "Zn", "Zn", "Zn", "Zn", "Zn", "Zn", "Zn", "Zn"], "cartesian_positions_angstrom": [[0.85, 6.886, -16.62], [-1.134, 2.959, -16.524], [0.61, 9.599, -16.256], [-1.438, 5.552, -16.328], [1.084, 4.373, -16.289], [-2.208, 11.024, -16.244], [-4.169, 7.011, -16.22], [2.961, 8.425, -15.842], [0.817, 2.046, -15.279], [-5.128, 9.912, -15.154], [-3.3, 4.047, -15.211], [-1.245, 7.796, -14.992], [1.17, 7.558, -14.162], [-5.281, 5.228, -14.009], [-0.038, 9.972, -13.827], [-3.274, 8.866, -13.703], [-0.384, 4.659, -13.458], [0.134, 0.204, -12.689], [-1.96, 2.312, -12.251], [2.214, 5.695, -12.215], [-5.076, 7.09, -12.169], [-2.398, 6.466, -12.055], [-1.926, 10.138, -12.09], [0.109, 8.162, -11.26], [-4.034, 4.203, -11.159], [-6.588, 6.133, -10.124], [-1.161, 2.027, -9.88], [-1.335, 5.918, -9.8], [1.352, 5.804, -9.811], [-1.365, 10.042, -9.534], [1.98, 7.995, -8.61], [-6.054, 4.143, -8.532], [-1.998, 3.95, -8.503], [1.939, 3.904, -8.472], [-1.975, 7.946, -8.454], [3.963, 7.972, -7.128], [-4.035, 8.0, -7.111], [-4.052, 4.059, -7.087], [0.026, 8.065, -7.059], [-0.01, 3.998, -7.008], [-4.008, 2.046, -5.663], [-4.005, 6.034, -5.653], [-4.012, 10.003, -5.687], [-0.019, 1.956, -5.664], [0.008, 6.036, -5.65], [2.005, 6.015, -4.253], [-2.005, 2.005, -4.253], [-2.005, 6.015, -4.253], [-2.005, 10.024, -4.253], [-6.015, 6.015, -4.253], [2.005, 8.019, -2.835], [-2.005, 4.01, -2.835], [-2.005, 8.019, -2.835], [-6.015, 4.01, -2.835], [2.005, 4.01, -2.835], [-4.01, 8.019, -1.418], [4.01, 8.019, -1.418], [0.0, 4.01, -1.418], [0.0, 8.019, -1.418], [-4.01, 4.01, -1.418], [-4.01, 10.024, 0.0], [0.0, 2.005, 0.0], [0.0, 6.015, 0.0], [-4.01, 2.005, 0.0], [-4.01, 6.015, 0.0], [-2.005, 6.015, 1.418], [-2.005, 10.024, 1.418], [-6.015, 6.015, 1.418], [2.005, 6.015, 1.418], [-2.005, 2.005, 1.418], [-2.005, 8.019, 2.835], [-6.015, 4.01, 2.835], [2.005, 4.01, 2.835], [2.005, 8.019, 2.835], [-2.005, 4.01, 2.835], [0.0, 4.01, 4.253], [0.0, 8.019, 4.253], [-4.01, 4.01, 4.253], [-4.01, 8.019, 4.253], [0.0, 0.0, 4.253], [0.008, 6.009, 5.669], [-3.987, 2.008, 5.656], [-4.012, 6.014, 5.665], [-4.04, 10.021, 5.658], [-0.014, 2.008, 5.668], [-2.008, 10.024, 7.006], [-6.025, 6.045, 7.065], [-2.002, 5.976, 7.067], [1.994, 6.03, 7.113], [-2.003, 1.984, 7.11], [-1.969, 8.021, 8.399], [-6.06, 4.005, 8.402], [-5.973, 8.029, 8.526], [-2.063, 3.989, 8.525], [1.995, 8.018, 8.552], [-0.011, 4.009, 9.863], [-3.859, 8.081, 9.878], [-4.174, 3.954, 9.891], [-7.96, 3.995, 9.904], [-0.079, 8.037, 9.912], [-3.987, 6.02, 11.247], [-3.918, 10.06, 11.392], [-0.134, 9.99, 11.41], [0.056, 1.92, 11.483], [-0.082, 6.08, 11.48], [-5.908, 8.082, 12.376], [-2.118, 3.927, 12.393], [1.978, 8.014, 12.641], [-2.048, 10.021, 13.155], [-1.514, 7.117, 13.448], [-6.631, 4.847, 13.475], [-4.139, 5.905, 13.746], [-0.259, 9.044, 14.822], [-3.916, 10.916, 14.833], [-5.958, 6.884, 15.144], [-2.253, 5.089, 15.143], [2.066, 5.454, 15.353], [-2.235, 2.487, 15.397], [0.034, 1.363, 15.692], [-0.196, 6.559, 15.646], [-3.078, 8.034, 16.012], [-5.108, 3.899, 15.991], [-0.095, 3.971, 16.022], [1.915, 7.975, 16.098], [-0.117, 8.965, 17.421], [-2.058, 4.974, 17.566], [-4.088, 10.971, 17.438], [-6.144, 6.974, 17.576], [0.936, 5.968, 18.599], [-1.111, 1.937, 18.65], [-4.364, 8.602, 18.839], [-6.388, 4.58, 18.768], [-2.104, 9.964, 18.779], [-4.102, 5.966, 18.848], [-1.828, 7.348, 18.821], [-3.821, 3.307, 18.763], [-4.132, 10.984, 20.1], [-6.139, 6.979, 20.166], [-0.095, 8.968, 20.1], [-2.068, 4.959, 20.141], [-3.066, 7.963, 21.615], [-5.129, 3.932, 21.461], [-0.315, 6.572, 21.412], [-2.346, 2.598, 21.469], [1.887, 7.972, 21.477], [-0.104, 3.971, 21.535], [2.144, 5.336, 21.469], [0.146, 1.346, 21.526], [-0.117, 8.983, 22.726], [-2.106, 4.993, 22.789], [-4.14, 10.966, 22.745], [-6.173, 7.041, 22.883]]}}, {"contact_face": "(0001)", "contact_strains_percent": [4.5, 0.6], "area_angstrom2": 80.4, "formula": "As46Ga40La14Zn47", "electron_barrier_eV": 0.4, "hole_barrier_eV": 0.82, "interface_energy_J_per_m2": 0.07, "rough_electron_barriers_at_the_semiconductors_upper_and_lower_faces_from_the_field_in_its_middle_eV": [0.48, 0.32], "k_mesh": [6, 2, 1], "largest_force_eV_per_angstrom": 0.097, "relaxation_settled": true, "thickest_mixed_layer_angstrom": 3.9, "contact_atoms": 61, "contact_atoms_over_3.6_angstrom_from_the_semiconductors": 36, "structure_from_the_learned_potential": {"lattice_angstrom": [[4.01, 4.01, 0.0], [-12.029, 8.019, 0.0], [-1.846, 1.148, 39.36]], "species": ["Zn", "Zn", "Zn", "Zn", "Zn", "Zn", "Zn", "Zn", "Zn", "As", "Zn", "Zn", "Zn", "Zn", "La", "La", "La", "Zn", "As", "As", "As", "As", "La", "La", "Ga", "Ga", "Ga", "Ga", "Ga", "As", "As", "As", "As", "As", "Ga", "Ga", "Ga", "Ga", "Ga", "As", "As", "As", "As", "As", "Ga", "Ga", "Ga", "Ga", "Ga", "As", "As", "As", "As", "As", "Ga", "Ga", "Ga", "Ga", "Ga", "As", "As", "As", "As", "As", "Ga", "Ga", "Ga", "Ga", "Ga", "As", "As", "As", "As", "As", "Ga", "Ga", "Ga", "Ga", "Ga", "As", "As", "As", "As", "As", "Ga", "Ga", "Ga", "Ga", "Ga", "As", "As", "As", "As", "As", "Ga", "Ga", "Ga", "Ga", "Ga", "As", "As", "As", "As", "As", "La", "La", "Zn", "Zn", "La", "Zn", "As", "Zn", "Zn", "Zn", "Zn", "Zn", "Zn", "Zn", "Zn", "Zn", "La", "La", "La", "Zn", "Zn", "Zn", "Zn", "Zn", "Zn", "Zn", "Zn", "Zn", "Zn", "Zn", "Zn", "Zn", "Zn", "Zn", "La", "La", "La", "Zn", "Zn", "Zn", "Zn", "Zn", "Zn"], "cartesian_positions_angstrom": [[-11.867, 8.082, -16.163], [-3.599, 6.795, -15.962], [1.54, 4.582, -15.996], [-5.811, 4.754, -15.9], [-1.062, 5.269, -15.899], [-0.843, 2.704, -15.94], [-8.847, 7.377, -15.856], [-6.832, 9.755, -15.735], [-6.226, 7.26, -15.768], [1.157, 1.869, -14.71], [-3.441, 4.883, -14.476], [-3.008, 2.429, -14.488], [-1.432, 7.039, -14.247], [-7.639, 8.339, -13.72], [-4.239, 8.647, -13.43], [3.309, 3.574, -13.308], [-0.613, 3.957, -12.9], [-9.921, 8.942, -12.603], [-6.199, 6.551, -12.22], [-2.574, 6.29, -12.212], [-2.431, 1.729, -12.096], [-6.162, 10.546, -11.998], [-4.355, 4.103, -11.342], [-7.935, 8.605, -10.566], [1.296, 2.031, -10.293], [-1.209, 1.893, -9.915], [-1.278, 5.754, -9.898], [-6.71, 5.955, -9.825], [-5.247, 10.014, -9.67], [2.015, 3.907, -8.686], [-2.015, 7.918, -8.598], [-2.068, 3.856, -8.606], [-10.094, 8.068, -8.52], [-5.971, 7.97, -8.409], [0.015, 4.012, -7.182], [3.916, 3.969, -7.101], [-4.043, 4.0, -7.109], [-8.075, 8.103, -7.042], [-3.941, 7.982, -7.036], [-0.008, 2.006, -5.722], [-8.014, 6.032, -5.695], [-8.02, 10.054, -5.628], [-0.01, 5.996, -5.709], [-3.998, 5.981, -5.664], [-6.015, 10.024, -4.253], [-2.005, 6.015, -4.253], [-6.015, 6.015, -4.253], [2.005, 2.005, -4.253], [-2.005, 2.005, -4.253], [-10.024, 8.019, -2.835], [-6.015, 4.01, -2.835], [-6.015, 8.019, -2.835], [2.005, 4.01, -2.835], [-2.005, 4.01, -2.835], [-4.01, 8.019, -1.418], [0.0, 4.01, -1.418], [-4.01, 4.01, -1.418], [-8.019, 8.019, -1.418], [0.0, 0.0, -1.418], [-8.019, 6.015, 0.0], [0.0, 6.015, 0.0], [-4.01, 6.015, 0.0], [-8.019, 10.024, 0.0], [0.0, 2.005, 0.0], [-2.005, 6.015, 1.418], [2.005, 2.005, 1.418], [-2.005, 2.005, 1.418], [-6.015, 6.015, 1.418], [-6.015, 10.024, 1.418], [-2.005, 8.019, 2.835], [2.005, 4.01, 2.835], [-2.005, 4.01, 2.835], [-6.015, 8.019, 2.835], [-10.024, 8.019, 2.835], [0.0, 4.01, 4.253], [-8.019, 8.019, 4.253], [0.0, 0.0, 4.253], [-4.01, 4.01, 4.253], [-4.01, 8.019, 4.253], [0.0, 6.014, 5.665], [-8.037, 10.019, 5.695], [-0.012, 1.99, 5.69], [-3.985, 6.025, 5.666], [-8.022, 6.021, 5.684], [-5.988, 6.052, 7.058], [-2.026, 2.004, 7.091], [-1.984, 6.036, 7.087], [-6.027, 10.036, 7.104], [-10.048, 9.968, 7.122], [1.877, 3.99, 8.487], [-5.931, 4.056, 8.451], [-2.033, 4.023, 8.53], [-5.959, 8.031, 8.522], [-10.028, 7.972, 8.609], [3.854, 3.882, 9.86], [-3.892, 8.171, 9.847], [-0.102, 3.94, 9.985], [-3.994, 4.119, 9.973], [-7.911, 8.007, 9.989], [-8.207, 10.011, 11.444], [-3.716, 6.273, 11.391], [-0.167, 1.792, 11.475], [-7.684, 5.935, 11.511], [0.042, 6.091, 11.543], [-9.993, 7.625, 12.488], [1.584, 3.732, 12.734], [-1.968, 2.827, 12.979], [-1.89, 5.416, 12.99], [-5.289, 4.58, 13.055], [-4.63, 8.142, 13.126], [-6.438, 9.436, 14.524], [-3.045, 6.732, 15.067], [-2.408, 4.128, 15.088], [-0.213, 6.091, 15.171], [-1.367, 1.506, 15.164], [-8.728, 10.892, 15.332], [-10.764, 9.187, 15.187], [-5.676, 7.08, 15.26], [-8.379, 7.993, 15.351], [-7.628, 5.349, 15.324], [-6.164, 10.11, 17.414], [-4.977, 4.672, 17.225], [0.585, 3.572, 17.2], [-9.326, 9.205, 17.382], [-4.023, 7.712, 17.295], [-2.525, 2.622, 17.222], [-7.161, 6.974, 17.402], [-1.883, 5.581, 17.218], [-0.239, 0.502, 17.294], [-7.484, 5.374, 19.395], [-2.243, 4.066, 19.317], [-8.906, 10.873, 19.273], [-8.152, 8.194, 19.4], [-2.885, 6.71, 19.336], [-1.51, 1.453, 19.307], [-10.834, 8.898, 19.432], [-5.513, 7.368, 19.363], [-0.255, 6.08, 19.25], [-6.053, 10.264, 21.364], [-4.946, 4.745, 21.453], [0.422, 3.317, 21.537], [-9.158, 9.397, 21.43], [-3.926, 7.806, 21.422], [-2.761, 2.46, 21.268], [-7.006, 7.202, 21.424], [-1.839, 5.55, 21.344], [-0.411, 0.223, 21.342]]}, "structure_relaxed_in_r2scan": {"lattice_angstrom": [[4.01, 4.01, 0.0], [-12.029, 8.019, 0.0], [-2.022, 1.125, 39.501]], "species": ["Zn", "Zn", "Zn", "Zn", "Zn", "Zn", "Zn", "Zn", "Zn", "As", "Zn", "Zn", "Zn", "Zn", "La", "La", "La", "Zn", "As", "As", "As", "As", "La", "La", "Ga", "Ga", "Ga", "Ga", "Ga", "As", "As", "As", "As", "As", "Ga", "Ga", "Ga", "Ga", "Ga", "As", "As", "As", "As", "As", "Ga", "Ga", "Ga", "Ga", "Ga", "As", "As", "As", "As", "As", "Ga", "Ga", "Ga", "Ga", "Ga", "As", "As", "As", "As", "As", "Ga", "Ga", "Ga", "Ga", "Ga", "As", "As", "As", "As", "As", "Ga", "Ga", "Ga", "Ga", "Ga", "As", "As", "As", "As", "As", "Ga", "Ga", "Ga", "Ga", "Ga", "As", "As", "As", "As", "As", "Ga", "Ga", "Ga", "Ga", "Ga", "As", "As", "As", "As", "As", "La", "La", "Zn", "Zn", "La", "Zn", "As", "Zn", "Zn", "Zn", "Zn", "Zn", "Zn", "Zn", "Zn", "Zn", "La", "La", "La", "Zn", "Zn", "Zn", "Zn", "Zn", "Zn", "Zn", "Zn", "Zn", "Zn", "Zn", "Zn", "Zn", "Zn", "Zn", "La", "La", "La", "Zn", "Zn", "Zn", "Zn", "Zn", "Zn"], "cartesian_positions_angstrom": [[-11.686, 8.18, -16.111], [-3.322, 6.771, -16.004], [1.672, 4.637, -16.088], [-5.673, 4.838, -15.917], [-1.048, 5.322, -15.957], [-0.797, 2.764, -15.964], [-8.458, 7.387, -16.04], [-6.61, 9.906, -15.752], [-5.835, 7.37, -15.879], [1.187, 2.072, -14.727], [-3.38, 4.889, -14.436], [-2.901, 2.408, -14.472], [-1.263, 7.112, -14.262], [-7.213, 8.181, -13.881], [-4.101, 8.605, -13.373], [3.312, 3.484, -13.244], [-0.508, 3.912, -12.822], [-9.641, 7.956, -13.89], [-6.106, 6.442, -12.091], [-2.446, 6.212, -12.331], [-2.327, 1.71, -12.052], [-6.246, 10.375, -11.972], [-4.244, 4.086, -11.286], [-8.14, 8.389, -10.849], [1.374, 2.166, -10.25], [-1.155, 1.919, -9.814], [-1.197, 5.754, -9.829], [-6.807, 5.926, -9.733], [-5.389, 9.984, -9.57], [1.97, 3.972, -8.575], [-2.082, 7.9, -8.561], [-2.111, 3.889, -8.57], [-10.109, 8.146, -8.499], [-6.106, 7.964, -8.413], [-0.018, 4.051, -7.13], [3.913, 3.993, -7.094], [-4.093, 4.025, -7.102], [-8.137, 8.126, -7.02], [-4.03, 7.982, -7.048], [-0.011, 2.022, -5.698], [-8.033, 6.033, -5.692], [-8.023, 10.078, -5.614], [-0.026, 6.03, -5.678], [-4.017, 5.995, -5.653], [-6.015, 10.024, -4.253], [-2.005, 6.015, -4.253], [-6.015, 6.015, -4.253], [2.005, 2.005, -4.253], [-2.005, 2.005, -4.253], [-10.024, 8.019, -2.835], [-6.015, 4.01, -2.835], [-6.015, 8.019, -2.835], [2.005, 4.01, -2.835], [-2.005, 4.01, -2.835], [-4.01, 8.019, -1.418], [0.0, 4.01, -1.418], [-4.01, 4.01, -1.418], [-8.019, 8.019, -1.418], [0.0, 0.0, -1.418], [-8.019, 6.015, 0.0], [0.0, 6.015, 0.0], [-4.01, 6.015, 0.0], [-8.019, 10.024, 0.0], [0.0, 2.005, 0.0], [-2.005, 6.015, 1.418], [2.005, 2.005, 1.418], [-2.005, 2.005, 1.418], [-6.015, 6.015, 1.418], [-6.015, 10.024, 1.418], [-2.005, 8.019, 2.835], [2.005, 4.01, 2.835], [-2.005, 4.01, 2.835], [-6.015, 8.019, 2.835], [-10.024, 8.019, 2.835], [0.0, 4.01, 4.253], [-8.019, 8.019, 4.253], [0.0, 0.0, 4.253], [-4.01, 4.01, 4.253], [-4.01, 8.019, 4.253], [-0.01, 6.016, 5.649], [-8.032, 10.019, 5.682], [-0.011, 1.991, 5.663], [-4.002, 6.025, 5.65], [-8.031, 6.022, 5.673], [-6.002, 6.054, 7.055], [-2.026, 2.014, 7.062], [-2.003, 6.014, 7.067], [-6.028, 10.043, 7.109], [-10.051, 9.96, 7.099], [1.89, 3.995, 8.411], [-5.962, 4.039, 8.402], [-2.029, 4.014, 8.502], [-5.985, 8.038, 8.521], [-10.035, 7.984, 8.602], [3.818, 3.884, 9.836], [-3.903, 8.173, 9.828], [-0.054, 3.944, 9.929], [-4.029, 4.071, 9.909], [-7.923, 8.063, 10.014], [-8.311, 10.076, 11.46], [-3.778, 6.203, 11.259], [-0.236, 1.838, 11.333], [-7.68, 5.915, 11.487], [-0.022, 6.051, 11.445], [-9.988, 7.608, 12.511], [1.188, 3.622, 13.044], [-2.079, 2.778, 12.872], [-1.961, 5.408, 12.869], [-5.156, 4.614, 13.122], [-4.595, 8.115, 13.112], [-6.29, 9.496, 14.561], [-3.028, 6.746, 15.022], [-2.187, 4.112, 15.034], [-0.099, 6.089, 15.258], [-1.276, 1.505, 15.135], [-8.657, 10.856, 15.328], [-10.724, 9.084, 15.297], [-5.686, 7.118, 15.264], [-8.298, 8.079, 15.382], [-7.644, 5.419, 15.344], [-6.119, 10.124, 17.479], [-4.944, 4.655, 17.267], [0.567, 3.553, 17.342], [-9.235, 9.264, 17.467], [-4.01, 7.695, 17.28], [-2.476, 2.591, 17.263], [-7.104, 7.008, 17.43], [-1.864, 5.591, 17.247], [-0.246, 0.481, 17.37], [-7.447, 5.367, 19.422], [-2.153, 4.045, 19.337], [-8.857, 10.903, 19.383], [-8.1, 8.199, 19.461], [-2.862, 6.702, 19.368], [-1.491, 1.443, 19.404], [-10.785, 8.913, 19.5], [-5.485, 7.322, 19.374], [-0.248, 6.052, 19.348], [-5.935, 10.271, 21.346], [-5.072, 4.683, 21.513], [0.496, 3.356, 21.637], [-9.05, 9.425, 21.508], [-4.014, 7.741, 21.418], [-2.707, 2.536, 21.353], [-6.937, 7.238, 21.504], [-1.95, 5.469, 21.443], [-0.352, 0.257, 21.458]]}}], "notes_on_the_results": {"notes": ["in cells 1, 2 and 3 the two interfaces together are rich in the semiconductor's anions, as the search could choose among a face's endings and add atoms; a real contact with fewer to draw on could have another barrier", "at electron barriers under 0.23 eV the Fermi level is inside r²SCAN's own conduction band, whose electrons may hold the barrier up", "in 2 of its 3 cells the two crystals have mixed, so the interface isn't abrupt: the barrier there is that of the mixed layer found, and not of the contact's own crystal and face, and the interface energy includes the heat of that reaction, as far as this thin cell and short search let it go", "the search could add or remove atoms at the chemical potentials given, as if from a reservoir, and the interface energy includes what that gained; had the two crystals been their only source, with pure elements left over, the same cells would give 0.81 J/m², or less if those elements reacted in turn", "the calculated gap is 0.2 to 0.4 eV narrower than the measured one"]}, "run_times": ["structure search with the learned potential PET-MAD, 3 runs (147 to 183 atoms): 764 to 824 s each on 16 vCPUs (AMD EPYC).", "r²SCAN relaxation in our DFT code (183 atoms): 198 s on 60 vCPUs (AMD EPYC).", "r²SCAN single point in our DFT code (183 atoms): 1,281 s on 60 vCPUs (Intel Xeon).", "r²SCAN relaxation in our DFT code, 2 runs (147 to 152 atoms): 214 to 256 s each on 16 vCPUs (AMD EPYC).", "r²SCAN single point in our DFT code, 2 runs (147 to 152 atoms): 107 to 285 s each on 60 vCPUs (AMD EPYC, Intel Xeon)."]}